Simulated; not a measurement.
{"material": "amorphous SiO₂/largely crystalline HfO₂ with an oxide layer of 75% Tb and 25% Y", "family": "dipole layers between amorphous silica and largely crystalline hafnia", "design": {"dopant": "Tb", "codopant": "Y", "share": 25}, "added_cations_1e14_per_cm2": {"Tb": 5.44, "Y": 1.81}, "method": "Learned potentials made this structure. NEP89 quenched the two films, and PET-MAD relaxed them, and then, with every mass set to 25 u, melted the middle of the stack at 5000 K, held it at 3200 K for 4.5 ps, cooled it to 1400 K in 9 ps and then to 100 K, and relaxed it. r²SCAN in our DFT code at 500 eV (PAW, Γ point, dipole correction) then relaxed it for up to 12 steps, towards 0.12 eV/Å. Atoms tagged 0 stayed where the potentials put them, and those tagged 2 moved as one body. The undoped stacks' and crystalline oxides' values were calculated beforehand in our DFT code, with the same PAW files. A threshold shift is the vacuum step of a blank, which is the same stack with a layer of HfO₂, less this stack's. The learned potential is poor for open 4f shells, so it melted Y in place of Tb, and only the DFT relaxation tells the two apart. There Tb is trivalent, with its 4f electrons held in the core, so their levels are left out of the gap.", "check_against_measurements": "This method missed its check: for six elements, differences between mean shifts were 0.32 V off, where 0.25 was allowed and predicting no change gives 0.44. That supports a large change's direction, and not its size. The other quantities are unchecked. No measured shift was compared for Tb. Measured with Y alone, in other stacks: −0.14 V for 0.1 nm of its oxide, and −0.22 V for 0.7 nm (Zheng et al., IEEE Transactions on Electron Devices, 2022).", "limits": "There is no silicon channel, gate metal or fixed charge, and the layer was put at the interface by hand. The potentials have no explicit long-range electrostatics. PET-MAD's energies favour large dipoles more than r²SCAN's do, so it probably exaggerates differences between layers. The slab's free faces can set its gap. The melt's height is fixed by an assumed volume for each oxide, which the added thickness mostly repeats.", "note": "This is one small glass. Its step scatters from glass to glass by 0.6 to 1.2 V, depending on the layer, so only the mean of many is a prediction. A state's shares are as our DFT code divides it among the atoms, and another division would give other shares.", "caution": "Some of these results are doubtful; see the notes after them.", "zero_of_the_shifts": "The blank only adds HfO₂ to HfO₂, which should shift nothing, yet its vacuum step lies 0.26 ± 0.05 V from that of the stack with no layer, for an unknown cause. So the zero of these shifts is unsure by about that much, and those from the blank were mostly more negative than the measured ones.", "threshold_shift_of_all_cells_V": {"mean": -0.45, "standard_error": 0.07, "cells": 126, "mean_from_the_stack_with_no_layer": -0.193}, "r2SCAN": {"vacuum_step_hafnia_less_silica_eV": -1.995, "slab_gap_eV": 3.186, "highest_filled_state_shares": {"O": 0.95, "Si": 0.02, "Hf": 0.0, "Tb": 0.02, "Y": 0.01}, "lowest_empty_state_shares": {"O": 0.41, "Si": 0.0, "Hf": 0.59, "Tb": 0.0, "Y": 0.0}, "threshold_shift_V": 0.32, "largest_force_left_eV_per_angstrom": 0.117, "dopants": {"Tb": {"effective_coordination_number": 4.8, "oxygen_bond_angstrom": 2.251, "share_of_its_oxygens_on_Si": 0.24, "share_of_its_oxygens_on_Hf": 0.72}, "Y": {"effective_coordination_number": 4.82, "oxygen_bond_angstrom": 2.232, "share_of_its_oxygens_on_Si": 0.78, "share_of_its_oxygens_on_Hf": 0.22}}, "Si_O_Si_bridges": 43, "oxygens_on_one_Si": 11, "O_O_bonds": 0}, "structure_from_the_learned_potentials": {"cell_angstrom": [10.5, 10.5, 30.0], "elements": "O O O Si O O O Si Si Si O O O O Si O O O O O O O O O O Si Si O O O Si Si O Si O O Si O O O Si Si Si O Si O O Si O O O O O O O O Si O Si O O Si Si O Si O Si Si O Si O O O Hf O O Hf O O Hf O O O Hf O O Hf Hf Hf O O Hf Hf O O O Hf Hf O O O O O O O Hf O Hf Hf Hf O O O O O O O Hf O O Hf O O Hf O Hf O O O Hf Hf O Hf O O O O O O O O Hf Hf O Tb O O Tb O O O Tb Tb O O O Y O Tb Y O O O Tb", "tags": "10011101101011011000001010011010111000100000101001110010001011000011011122122111111212222111221121222212211112121222111122112111111121211222212111111111111111111111", "positions_angstrom": [[8.524, 0.048, 12.369], [8.244, 7.063, 5.445], [1.873, 1.411, 7.264], [4.937, 6.597, 15.229], [4.46, 8.219, 11.343], [0.712, 6.329, 12.825], [1.326, 9.439, 7.534], [7.797, 6.209, 11.288], [9.864, 2.711, 9.862], [7.905, 9.722, 8.741], [6.801, 3.126, 13.087], [9.821, 8.393, 6.723], [8.585, 5.093, 12.123], [1.833, 3.652, 13.053], [4.308, 3.884, 6.654], [5.585, 7.366, 16.527], [5.625, 3.258, 10.537], [9.495, 9.501, 9.07], [7.973, 9.884, 5.53], [5.726, 4.216, 5.93], [7.394, 2.097, 5.798], [3.8, 10.243, 7.759], [2.123, 8.247, 12.271], [7.485, 3.846, 7.847], [7.44, 5.774, 9.729], [7.238, 3.66, 6.234], [0.405, 1.994, 7.014], [0.46, 2.44, 11.016], [6.326, 6.469, 11.978], [1.698, 5.361, 8.0], [5.574, 7.796, 12.466], [2.68, 9.256, 8.381], [3.141, 3.902, 10.663], [3.204, 9.241, 11.426], [8.723, 1.773, 10.598], [7.784, 0.582, 7.86], [1.443, 4.853, 6.47], [3.001, 4.612, 5.959], [6.029, 1.014, 11.819], [8.394, 4.509, 5.455], [8.338, 4.94, 8.705], [3.43, 1.327, 7.654], [1.965, 6.646, 8.94], [0.536, 7.417, 8.996], [7.044, 10.278, 11.684], [4.382, 4.26, 8.258], [9.476, 4.24, 9.628], [0.031, 8.687, 8.126], [7.431, 8.528, 7.702], [2.522, 9.544, 9.973], [6.544, 9.072, 12.614], [4.952, 7.596, 13.946], [0.649, 3.451, 6.377], [0.347, 5.81, 5.666], [7.093, 9.843, 10.112], [4.195, 2.248, 6.566], [9.213, 5.822, 5.982], [9.158, 5.789, 7.608], [5.746, 2.582, 12.033], [9.852, 1.128, 6.134], [3.436, 0.062, 12.228], [3.177, 4.095, 12.293], [8.248, 0.815, 6.306], [3.086, 7.684, 8.321], [8.273, 8.459, 6.287], [10.147, 2.132, 8.409], [2.112, 6.597, 12.073], [4.274, 3.368, 9.628], [3.798, 1.894, 9.126], [9.699, 1.203, 11.819], [2.198, 6.323, 10.482], [8.618, 7.582, 11.246], [9.19, 1.073, 22.279], [5.266, 9.909, 22.98], [7.48, 6.0, 19.114], [3.993, 2.767, 24.177], [5.466, 6.23, 22.667], [0.959, 9.863, 20.504], [9.514, 7.948, 21.877], [2.306, 4.154, 20.562], [5.701, 5.187, 15.024], [8.744, 0.841, 18.467], [9.156, 3.939, 18.605], [2.886, 7.792, 23.924], [8.908, 9.879, 20.414], [1.098, 4.443, 22.484], [5.36, 2.697, 22.637], [7.82, 1.03, 23.815], [0.428, 6.439, 22.467], [2.718, 3.197, 16.557], [7.102, 2.711, 20.224], [8.655, 2.446, 17.267], [2.646, 4.446, 23.786], [3.447, 9.747, 24.372], [8.966, 3.783, 22.043], [7.307, 6.739, 21.662], [0.028, 2.641, 22.744], [2.436, 0.874, 20.304], [6.065, 8.178, 23.469], [6.914, 6.017, 24.164], [3.852, 4.35, 22.141], [6.38, 4.415, 22.26], [6.554, 9.386, 21.183], [8.78, 9.551, 23.777], [1.192, 8.387, 23.014], [10.317, 9.984, 18.757], [5.895, 0.707, 18.818], [1.89, 1.328, 16.603], [8.162, 4.453, 20.283], [8.041, 7.651, 23.338], [6.714, 3.264, 17.024], [9.189, 2.7, 24.297], [1.573, 0.655, 14.754], [1.515, 2.776, 24.349], [1.616, 6.201, 24.228], [1.17, 0.784, 22.809], [3.682, 7.503, 18.356], [7.905, 8.008, 20.154], [1.695, 4.822, 18.805], [6.469, 8.351, 18.788], [10.277, 9.88, 22.216], [3.92, 7.82, 22.266], [0.739, 9.635, 16.951], [7.052, 3.667, 14.982], [6.204, 0.087, 24.555], [5.613, 6.464, 18.401], [3.599, 9.711, 19.933], [1.996, 6.349, 20.984], [3.814, 0.741, 17.034], [3.333, 7.664, 20.3], [2.668, 5.117, 17.021], [10.422, 1.951, 16.466], [7.952, 4.343, 23.662], [3.558, 2.626, 19.876], [6.483, 0.968, 22.25], [9.857, 5.68, 20.614], [8.84, 4.334, 15.142], [6.714, 2.782, 24.145], [9.344, 6.076, 23.674], [3.87, 0.97, 22.301], [4.071, 6.058, 24.186], [7.285, 0.682, 20.194], [2.745, 1.166, 23.948], [1.202, 2.51, 20.944], [10.159, 8.499, 12.267], [3.322, 6.435, 15.569], [4.467, 4.845, 17.946], [10.195, 5.931, 18.459], [0.939, 6.257, 16.668], [3.349, 5.684, 12.628], [9.926, 2.025, 13.243], [4.865, 2.552, 17.969], [1.264, 8.069, 15.535], [7.95, 1.676, 15.5], [0.393, 0.058, 11.842], [4.256, 2.93, 12.741], [10.098, 4.344, 13.31], [4.908, 6.421, 20.419], [9.696, 0.512, 14.838], [1.927, 1.432, 12.744], [10.132, 8.812, 14.399], [1.438, 0.99, 18.619], [9.57, 8.065, 18.753], [4.794, 9.523, 17.958]]}, "structure_after_r2SCAN": {"cell_angstrom": [10.5, 10.5, 30.0], "elements": "O O O Si O O O Si Si Si O O O O Si O O O O O O O O O O Si Si O O O Si Si O Si O O Si O O O Si Si Si O Si O O Si O O O O O O O O Si O Si O O Si Si O Si O Si Si O Si O O O Hf O O Hf O O Hf O O O Hf O O Hf Hf Hf O O Hf Hf O O O Hf Hf O O O O O O O Hf O Hf Hf Hf O O O O O O O Hf O O Hf O O Hf O Hf O O O Hf Hf O Hf O O O O O O O O Hf Hf O Tb O O Tb O O O Tb Tb O O O Y O Tb Y O O O Tb", "tags": "10011101101011011000001010011010111000100000101001110010001011000011011122122111111212222111221121222212211112121222111122112111111121211222212111111111111111111111", "positions_angstrom": [[8.476, 0.096, 12.357], [8.244, 7.063, 5.445], [1.873, 1.411, 7.264], [4.778, 6.651, 15.12], [4.463, 8.256, 11.25], [0.684, 6.326, 12.792], [1.326, 9.439, 7.534], [7.764, 6.234, 11.273], [9.851, 2.721, 9.847], [7.905, 9.722, 8.741], [6.8, 3.18, 12.991], [9.821, 8.393, 6.723], [8.576, 5.174, 12.164], [1.804, 3.638, 13.043], [4.308, 3.884, 6.654], [5.417, 7.419, 16.418], [5.613, 3.292, 10.502], [9.495, 9.501, 9.07], [7.973, 9.884, 5.53], [5.726, 4.216, 5.93], [7.394, 2.097, 5.798], [3.8, 10.243, 7.759], [2.126, 8.224, 12.247], [7.485, 3.846, 7.847], [7.423, 5.742, 9.736], [7.238, 3.66, 6.234], [0.405, 1.994, 7.014], [0.439, 2.414, 10.994], [6.297, 6.498, 11.961], [1.698, 5.361, 8.0], [5.538, 7.832, 12.406], [2.68, 9.256, 8.381], [3.109, 3.883, 10.654], [3.187, 9.24, 11.411], [8.689, 1.803, 10.566], [7.784, 0.582, 7.86], [1.443, 4.853, 6.47], [3.001, 4.612, 5.959], [5.983, 1.032, 11.776], [8.394, 4.509, 5.455], [8.338, 4.94, 8.705], [3.43, 1.327, 7.654], [1.965, 6.646, 8.94], [0.536, 7.417, 8.996], [7.008, 10.303, 11.664], [4.382, 4.26, 8.258], [9.484, 4.256, 9.63], [0.031, 8.687, 8.126], [7.431, 8.528, 7.702], [2.492, 9.56, 9.97], [6.502, 9.105, 12.604], [4.833, 7.652, 13.847], [0.649, 3.451, 6.377], [0.347, 5.81, 5.666], [7.079, 9.851, 10.103], [4.195, 2.248, 6.566], [9.213, 5.822, 5.982], [9.158, 5.789, 7.608], [5.728, 2.603, 11.982], [9.852, 1.128, 6.134], [3.398, 0.028, 12.275], [3.15, 4.077, 12.282], [8.248, 0.815, 6.306], [3.086, 7.684, 8.321], [8.273, 8.459, 6.287], [10.147, 2.132, 8.409], [2.098, 6.575, 12.064], [4.253, 3.372, 9.617], [3.798, 1.894, 9.126], [9.665, 1.238, 11.785], [2.191, 6.304, 10.476], [8.545, 7.624, 11.166], [8.93, 1.26, 22.152], [5.007, 10.097, 22.853], [7.251, 6.144, 18.987], [3.733, 2.954, 24.051], [5.206, 6.417, 22.54], [0.731, 10.03, 20.395], [9.256, 8.133, 21.753], [2.045, 4.328, 20.437], [5.527, 5.239, 14.899], [8.537, 1.015, 18.354], [8.938, 4.069, 18.491], [2.626, 7.98, 23.797], [8.697, 10.058, 20.297], [0.838, 4.63, 22.358], [5.1, 2.884, 22.51], [7.56, 1.217, 23.689], [0.169, 6.626, 22.34], [2.468, 3.33, 16.465], [6.839, 2.89, 20.128], [8.492, 2.591, 17.106], [2.386, 4.633, 23.66], [3.187, 9.935, 24.246], [8.711, 3.964, 21.921], [7.054, 6.921, 21.54], [-0.232, 2.828, 22.617], [2.202, 1.048, 20.198], [5.806, 8.366, 23.342], [6.655, 6.205, 24.038], [3.592, 4.537, 22.015], [6.121, 4.603, 22.134], [6.37, 9.566, 21.075], [8.52, 9.738, 23.651], [0.932, 8.575, 22.888], [10.092, 10.154, 18.658], [5.662, 0.864, 18.738], [1.689, 1.428, 16.494], [7.941, 4.606, 20.146], [7.781, 7.839, 23.212], [6.524, 3.358, 16.897], [8.929, 2.887, 24.17], [1.433, 0.607, 14.688], [1.255, 2.963, 24.223], [1.357, 6.388, 24.102], [0.91, 0.971, 22.682], [3.443, 7.675, 18.222], [7.692, 8.172, 20.039], [1.445, 4.998, 18.681], [6.244, 8.493, 18.686], [10.018, 10.067, 22.089], [3.66, 8.007, 22.139], [0.51, 9.772, 16.86], [6.906, 3.75, 14.884], [5.944, 0.274, 24.428], [5.388, 6.61, 18.305], [3.375, 9.889, 19.827], [1.742, 6.534, 20.866], [3.617, 0.898, 16.908], [3.076, 7.847, 20.172], [2.454, 5.245, 16.916], [10.243, 2.042, 16.311], [7.692, 4.531, 23.536], [3.302, 2.798, 19.77], [6.223, 1.156, 22.124], [9.619, 5.853, 20.472], [8.71, 4.363, 15.19], [6.454, 2.97, 24.019], [9.085, 6.263, 23.548], [3.61, 1.158, 22.175], [3.811, 6.245, 24.06], [7.066, 0.86, 20.088], [2.486, 1.353, 23.821], [0.939, 2.688, 20.815], [10.148, 8.478, 12.173], [3.164, 6.516, 15.45], [4.239, 4.988, 17.853], [9.932, 6.09, 18.276], [0.764, 6.423, 16.529], [3.333, 5.665, 12.615], [9.863, 2.072, 13.207], [4.648, 2.703, 17.852], [1.205, 8.252, 15.445], [7.755, 1.745, 15.384], [0.339, 0.069, 11.828], [4.252, 2.935, 12.72], [10.053, 4.366, 13.359], [4.647, 6.607, 20.302], [9.512, 0.511, 14.744], [1.878, 1.416, 12.71], [10.029, 8.814, 14.289], [1.223, 1.131, 18.503], [9.347, 8.23, 18.654], [4.588, 9.676, 17.842]]}, "notes_on_the_results": {"known_limit": "Where our DFT code holds a lanthanide's 4f shell in the core, it uses pslibrary's PAW files with an added f projector. That projector was set by agreement with VASP, so a repeat in VASP isn't wholly independent. "}, "run_times": ["melt and quench of 2 cells with the learned potential PET-MAD, 64 runs (164 atoms): 2,499 to 4,549 s each on 4 vCPUs (AMD EPYC, Intel Xeon).", "r²SCAN relaxation in our DFT code, 127 runs (164 atoms): 147 to 1,082 s each on 16 vCPUs (AMD EPYC, Intel Xeon).", "HSE06 single point in our DFT code, 4 runs (164 atoms): 562 to 1,181 s each on 16 vCPUs (AMD EPYC, Intel Xeon)."]}